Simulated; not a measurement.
{"formula": "Pt4B", "space_group": "R-3m", "property": "vacancy", "of": {"defect": "B vacancy", "charge": 0}, "method": {"name": "r²SCAN supercell, relaxed in a fixed cell", "program": "dft", "known_error": "In 25 pure metals the vacancy's energy was 0.3 eV from the measured one on average and up to 1.1 eV off; no alloy or metallic compound was checked, and of magnetic compounds only two oxides, whose O vacancies were 0.3 and 0.9 eV too high."}, "notes": ["It is in a supercell of 60 atoms that repeats every 10.0 Å.", "In the compound the chemical potential of B is at most its element's, and wherever it is lower, the vacancy costs less by as much.", "The values leave out spin–orbit coupling."], "structure": {"cell": {"a": 5.558, "c": 15.843}, "sites": [["Pt", "6c", 0, 0, 0.0873], ["Pt", "18h", 0.1663, 0.8337, 0.2427], ["B", "6c", 0, 0, 0.3344]], "relaxed_in": "r²SCAN", "starting_structure": "a guess, made by putting other elements into another crystal's structure, and relaxing or resizing it with learned potentials"}, "values": {"formation_energy_with_its_atom_put_in_its_element_eV": 1.1, "the_same_with_no_atom_moved_eV": 1.28, "element_as": "α-rhombohedral B (space group R-3m)", "change_of_net_moment_muB": 0.0}, "ground_state": {"method": "r²SCAN", "program": "dft", "energy_above_hull_meV_per_atom": 25, "magnetic_order": "none"}, "notes_on_the_results": {"notes": ["Relaxing moves the nearest atoms: 6 Pt by 0.03 Å inwards on average.", "A learned potential (PET-OMat) gave DFT its first guess, and found no other low minimum by pushing the atoms around this vacancy.", "The remaining notes are on the crystal's structure and ground state.", "Another structure of this formula, one from our own calculations in space group Pmma, lies 8 meV per atom below the crystal."]}, "run_times": {"this_property": ["The learned potential PET-OMat, relaxations of a supercell with a vacancy (59 atoms, 1 defect position): 45 s on 16 vCPUs (AMD EPYC).", "r²SCAN relaxation in a fixed cell, 2 runs (3×3×3 k-mesh, 4 steps): 2.0 min (59 atoms) and 2.3 min (60 atoms) on 16 vCPUs (Intel Xeon).", "r²SCAN single point, 5 runs: from 38 s (10 atoms, 1,080 k-points) to 7.2 min (59 atoms, 180 k-points) on 16 vCPUs (Intel Xeon), summing to 15 min.", "r²SCAN single point (10 atoms, 162 k-points): 47 s on 4 vCPUs (Intel Xeon).", "Together these used 5.3 vCPU-hours.", "Its runs, timed or not, include those on the perfect crystal, but not any shared ones behind its element's energy."]}}